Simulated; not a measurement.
{"fragment": "SiF", "formula": "SiF", "covered_by": "Si*, 21 in the cell, or 16.9 a nm²", "face": "tetragonal WSi₂(112)", "about": "Part of a network of reactions for the thermal atomic layer deposition of WSi2 on itself. The slab was cut from the crystal at rev-vdW-DF2's lattice (a = 3.226, c = 7.858 Å), and is 8.4 Å thick, with its lowest 57% of atoms held and Si outermost. In rev-vdW-DF2 it had the lowest surface energy of 19 endings of 9 low-index faces that aren't polar, each in its smallest cell, at chemical potentials midway between those of the film's equilibria with its two neighbouring solids. In rev-vdW-DF2's tests of this slab with Cl, CO and an adatom, a finer k-mesh than the energies' moved an energy of adsorption by up to 0.005 eV (0.3%), a wider cell (where the site was the same) by 0.04 eV (2.4%), and more held layers by 0.09 eV (5.5%), where the percentages are of those energies' mean size. Its outer atoms shift off their symmetric places, in patterns that lie within 0.02 eV a cell of one another. The film is taken to be this form of the crystal, though it may grow in another, or be amorphous.", "method": "Plane-wave PAW DFT in our DFT code. rev-vdW-DF2 made the structures and vibrations, from starts that learned potentials proposed, and r²SCAN+rVV10, optB88-vdW and RPBE are single points on those structures. optB88-vdW is close kin to rev-vdW-DF2, so their agreement shows little. RPBE has no dispersion, so it binds large fragments too weakly, to the slab and to each other. A star marks what is adsorbed. Energies are electronic, with no zero-point energy unless they say so. PET-MAD ran with D3 dispersion. The slab is W24Si60, with its lowest 48 atoms held, in a cell of 1.24 nm² by 25 Å, with a dipole correction. Its k-mesh is 2×2 shifted for structures and 3×3 for energies, which are extrapolated from a Gaussian smearing of 0.2 eV. Each energy had a search for lower electronic states. rev-vdW-DF2's also tested for a magnet, and the other methods have spin only where it found one. In a bond or a structure the slab's atoms are marked (s) and the layer's (l), and z is from the slab's highest atom under the layer alone. Atoms count as bonded within 1.22 times the sum of their covalent radii plus 0.1 Å, and hollows of different stacking aren't told apart. Wavenumbers are with the slab held still, so by the reduced mass the stretch of a bond to one of its atoms is too low, by up to about half where that atom is much the lighter. The layer is held still too, so the stretch of a heavy atom's bond to one of its light atoms can be several times too low. The layer serves as the surface. Its atoms stay near their places in the lowest arrangement found in which all touch the slab, and none of the slab's moves by over about 1.8 Å. Each energy is taken against that layer alone. Whatever the equation names is added to the whole layer. Whether such a layer would form, or last at a process's temperature, isn't tested here.", "the_layer_alone_in_rev-vdW-DF2": {"copies_by_their_bonds": {"Si to 1 Si": 10, "Si to 2 Si and 1 W": 6, "Si to 1 Si and 1 W": 2, "Si to 3 Si and 1 W": 1, "Si to 4 Si and 1 W": 1, "no bond to the slab": 1}, "contacts_of_bonding_length_between_copies": {"Si–Si": 33}, "it_rebuilds_the_face": "It moves atoms of the slab by up to about 1.3 Å."}, "known_errors": ["Against 9 binding energies of H, O and small molecules on Ru, Rh and Ir, derived from measurements, the mean absolute error was 0.33 eV (29% of the mean size) in rev-vdW-DF2, 0.49 (43%) in r²SCAN+rVV10, 0.33 (29%) in optB88-vdW and 0.29 (25%) in RPBE. In rev-vdW-DF2, all of them were too strong. RPBE's error is mostly that of NH₃ and two alkanes, which it binds too weakly or not at all. In rev-vdW-DF2, 7 differences between them of over 0.2 eV (0.61 on average) were 25% off, and 100% had the right sign. So rev-vdW-DF2 missed our pass mark (0.2 eV and 25%, with differences under 50% off and 85% right in sign). Trends between faces are barely tested. No measured case had a halogen, a precursor or a large ligand, or was on Mo or a compound.", "That check is of clean faces. Among spectators only two values were checked, water's binding among O on Ru and CO's barrier to burning among O on Rh (with 0.44 of a layer, against the measured 0.5), and the mean absolute error was 0.18 eV (20% of the mean size) in rev-vdW-DF2, 0.33 (37%) in r²SCAN+rVV10, 0.18 (21%) in optB88-vdW and 0.27 (30%) in RPBE. These are too few for a pass.", "A lower arrangement may exist. A fragment that is no step's reactant has seldom had such a start.", "Of 161 random states and tops on covered faces, a search twice as long from another seed found one lower by over 0.1 eV for 29 (18%), by 1.12 eV at most, and only a higher one for 25. It found one for 1 of the 2 that had none.", "In 14 random cases with no spin in the narrower cells, VASP's r²SCAN+rVV10 gave the saddles' heights over their two ends within 0.008 eV of this program's on average (1.0% of their mean size), and 0.04 eV at worst."], "search": "The learned potential PET-MAD relaxed 40 starts, and then 16 changes to the lowest. Another learned potential relaxed the lowest again, with more starts. DFT relaxed 2 of the proposed structures.", "reaction": "HF(g) + SiH4(g) → SiF* + 2.5 H2(g)", "its_energy_eV": {"covered": {"rev-vdW-DF2": -1.98, "r²SCAN+rVV10": -2.1, "optB88-vdW": -1.99, "RPBE": -1.5, "range": "0.60 eV, 32% of their mean size (0.12 eV without RPBE)", "signs": "agree"}, "clean": {"rev-vdW-DF2": -1.29, "r²SCAN+rVV10": -1.39, "optB88-vdW": -1.18, "RPBE": -0.86}}, "rise_from_the_clean_face_eV": {"rev-vdW-DF2": -0.69, "r²SCAN+rVV10": -0.71, "optB88-vdW": -0.81, "RPBE": -0.64, "range": "0.17 eV, 24% of their mean size (0.12 eV without RPBE)", "signs": "agree"}, "in_rev-vdW-DF2": {"bonded": "Si to 3 Si", "bonded_on_the_clean_face": "Si to 4 Si and 1 W", "bonds_to_the_slab_Å": {"Si2–Si(l)": [2.31, 2.33, 2.47]}, "own_bonds_Å": {"F1–Si2": 1.63}, "bader_charge_e": -0.1, "bader_charges_e": {"F1": -0.87, "Si2": 0.77}, "work_function_eV": {"the_layer_alone": 4.6, "with_it": 4.77}, "wavenumbers_cm-1": "119 134 203 295 378 794", "structure_Å": "F1 0.00 0.00 4.09; Si2 -0.01 -0.65 2.60; Si(l) -0.43 1.14 0.95; Si(l) 1.82 -2.03 2.13; Si(l) -2.00 -1.66 1.99"}, "doubts": ["Some of these results are doubtful; see the notes after them."], "notes_on_the_results": {"doubts": ["SiF* moves distant atoms of the slab or the layer by up to 0.64 Å, so its energy may include a change of the face itself.", "SiF* on the clean face moves distant atoms of the slab by up to 0.41 Å, so its energy may include a change of the face itself."]}, "run_times": ["a search for a fragment's layers with the learned potential PET-MAD (113 atoms): 3,032 s on 16 vCPUs (AMD EPYC).", "anneals by molecular dynamics, and relaxations with a learned potential, and not DFT (105 atoms): 112 s on one shared H100.", "relaxations with a learned potential, and not DFT, 2 runs (105 to 107 atoms): 2 to 9 s each on one shared H100.", "rev-vdW-DF2 relaxation of a slab in our DFT code, 7 runs (105 to 107 atoms): 60 to 145 s each on 16 vCPUs (AMD EPYC).", "rev-vdW-DF2 single point on a slab in our DFT code, with a search for lower electronic states, 5 runs (105 to 107 atoms): 21 to 296 s each on 16 vCPUs (AMD EPYC).", "a search for a fragment's poses with the learned potential PET-MAD (107 atoms): 308 s on 16 vCPUs (AMD EPYC).", "r²SCAN+rVV10 single point on a slab in our DFT code, with a search for lower electronic states, 3 runs (105 to 107 atoms): 106 to 204 s each on 16 vCPUs (AMD EPYC, Intel Xeon).", "optB88-vdW single point on a slab in our DFT code, with a search for lower electronic states, 3 runs (105 to 107 atoms): 40 to 107 s each on 16 vCPUs (AMD EPYC, Intel Xeon).", "RPBE single point on a slab in our DFT code, with a search for lower electronic states, 3 runs (105 to 107 atoms): 25 to 31 s each on 16 vCPUs (AMD EPYC, Intel Xeon).", "rev-vdW-DF2 force constants of an adsorbate by finite differences in our DFT code (107 atoms): 177 s on 16 vCPUs (AMD EPYC)."]}